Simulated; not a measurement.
{"conductor": "NiSi2 (fluorite)", "space_group": "Fm-3m (225)", "shape": "a free-standing wire along [100]", "atoms_in_the_bare_cut's_repeat": "Ni44Si88", "nominal_diameter_nm_at_r²SCAN's_lattice": 2.01, "series": ["The wires of NiSi2 (fluorite) along [100]"], "about": "The ballistic conductance counts the channels that are open along the current, with the atoms at rest. It's the most that this perfect periodic structure could pass, with ideal contacts, and isn't a resistivity: a real line conducts far less once it's longer than a mean free path, and roughness can scatter its surface's states most.", "method": "Plane-wave PAW DFT in VASP, in r²SCAN, PBEsol and RPBE, at 450 eV, with the datasets Si and Ni, about 11 Å of vacuum and no dipole correction. The structure is r²SCAN's, and in PBEsol and RPBE it's scaled evenly to that method's own bulk volume, without being relaxed again. The self-consistent run, which gives the work function, has a Gaussian smearing of 0.06 eV, and k-points that span 60 Å or more. In its fixed potential we took the bands and their slopes at 36 k-points in r²SCAN, on a mesh that is 3 times as fine near the Fermi level. Our own script then continued each level linearly across its cell of that mesh, found the chemical potential at 300 K, and averaged the number of open channels over the electrons' energies. The bulk's values are calculated likewise, along the same direction. The nominal diameter and cross-section are those of a cylinder that holds the conductor's atoms at the bulk's mean volume for an atom. The excess energy is at 0 K, over as much of the bulk crystal as its atoms make. 1 fΩ m² is 10⁻¹⁵ Ω m², and one quantum is 77.5 µS.", "structure_found_by": "Of the round cuts of about this diameter through the crystal, we took the one that breaks the fewest bonds for its girth and keeps near the formula, by a count of bonds and not by DFT. It keeps r²SCAN's bulk lattice along its axis, in the shortest repeat. PBEsol relaxed all its atoms, both as cut and from a shaken start with no symmetry. The shaken one ended no lower, to within 29 meV, so r²SCAN then relaxed the other. Longer repeats and other packings weren't searched, so it needn't be the lowest form, and a real wire might reconstruct or break up. r²SCAN's relaxation has 0.1 eV of smearing, and k-points that span 40 Å or more. With those it also tried a start with parallel moments and one with mixed signs. No moment of 0.1 μB stayed that lowers the cell by 3 meV, so the final runs start with no spin.", "tests": "Our sums gave free electrons' exact conductance within 1% in one, two and three dimensions, but they can miscount at a node or a small gap, usually upwards, unless the mesh there is very fine. Several metals' bulk conductances are within about 1% of those that a second code, our DFT code, gave by another method, and CoSi's and CuAl2's within 3%. A finer mesh moved most tested bulks' by at most about 1%. In six wires, of Cu, Ru, Mo, NiAl, CoSi and NbAs, a cutoff of 600 eV, 5 Å more vacuum or denser k-points in the self-consistent run moved r²SCAN's conductance by at most 1.3%, its excess energy by 0.2% and its work function by 0.09 eV (2%). Two other settings matter more. ", "lab_check": "The conductance hasn't been checked against measurements. The work functions missed our check, on 24 clean faces of ten elements, in films of 1.5 nm or more, against Derry, Kern and Worth's recommended values (as arXiv:1902.07811 quotes them). On average r²SCAN's were 0.28 eV (5.9%) off, PBEsol's 0.20 eV (4.2%) and RPBE's 0.41 eV (8.7%), mostly too low, where our mark was 5%. Their changes between faces were 38 to 43% off, against a mark of 35%, though about 89% had the right sign.", "results": {"r²SCAN": {"ballistic_conductance_along": {"[100]": {"in_quanta_of_2e2_over_h": 14.0, "per_area_of_the_cross_section_per_fOhm_m2": 0.339, "the_bulk's_per_fOhm_m2": 0.522, "over_the_bulk's": 0.649, "quanta_with_the_chemical_potential_shifted_by_eV": {"-0.2": 10.9, "-0.1": 13.5, "+0.1": 16.1, "+0.2": 16.5}, "conductivity_over_the_bulk's_if_all_states_had_one_lifetime": 0.351}}, "density_of_states_at_the_chemical_potential_per_eV_and_atom_of_the_conductor": 0.28, "the_bulk's_density_of_states": 0.272, "work_function_eV": 4.58, "excess_energy_eV_per_atom": 0.24, "excess_energy_per_nominal_surface_J_m2": 1.49}, "PBEsol": {"lengths_scaled_by": 1.0016, "ballistic_conductance_along": {"[100]": {"in_quanta_of_2e2_over_h": 15.3, "per_area_of_the_cross_section_per_fOhm_m2": 0.37, "the_bulk's_per_fOhm_m2": 0.552, "over_the_bulk's": 0.671, "quanta_with_the_chemical_potential_shifted_by_eV": {"-0.2": 13.1, "-0.1": 15.0, "+0.1": 17.2, "+0.2": 16.7}, "conductivity_over_the_bulk's_if_all_states_had_one_lifetime": 0.353}}, "density_of_states_at_the_chemical_potential_per_eV_and_atom_of_the_conductor": 0.316, "the_bulk's_density_of_states": 0.29, "work_function_eV": 4.58, "excess_energy_eV_per_atom": 0.255, "excess_energy_per_nominal_surface_J_m2": 1.58}, "RPBE": {"lengths_scaled_by": 1.0172, "ballistic_conductance_along": {"[100]": {"in_quanta_of_2e2_over_h": 15.0, "per_area_of_the_cross_section_per_fOhm_m2": 0.353, "the_bulk's_per_fOhm_m2": 0.569, "over_the_bulk's": 0.621, "quanta_with_the_chemical_potential_shifted_by_eV": {"-0.2": 15.0, "-0.1": 15.1, "+0.1": 16.5, "+0.2": 18.0}, "conductivity_over_the_bulk's_if_all_states_had_one_lifetime": 0.332}}, "density_of_states_at_the_chemical_potential_per_eV_and_atom_of_the_conductor": 0.307, "the_bulk's_density_of_states": 0.3, "work_function_eV": 4.43, "excess_energy_eV_per_atom": 0.19, "excess_energy_per_nominal_surface_J_m2": 1.14}}, "agreement_on_the_conductance_per_area": {"[100]": {"range_across_methods_as_percent_of_their_mean": 9, "it_is": "below the bulk's in every method"}}, "inside_the_wire": {"about": "In r²SCAN. The shares of the conductance along [100] weigh each state by its projections on the atoms' spheres, which favour d orbitals.", "a_bond_joins_atoms_of_the_ideal_cut_within_A": 2.8, "percent_of_the_bulk's_bonds_lost": 11, "mean_change_in_a_bond's_length_percent": -0.7, "widest_distance_across_between_nuclei_A": 19.2, "percent_of_atoms_that_lost_a_bond": 38, "percent_of_the_conductance_on_those": 49}, "structure_in_r²SCAN": {"repeat_A": [[5.3831, 0.0, 0.0]], "currents'_directions": {"[100]": [1.0, 0.0, 0.0]}, "atoms_A": [["Ni", 0.0, 6.654, 12.253], ["Si", 1.345, 6.751, 14.149], ["Si", 4.038, 6.751, 14.149], ["Si", 1.346, 8.549, 12.351], ["Si", 4.037, 8.549, 12.351], ["Ni", 2.692, 8.646, 14.247], ["Si", 4.029, 4.779, 12.244], ["Si", 1.354, 4.779, 12.244], ["Si", 1.354, 6.645, 10.377], ["Si", 4.03, 6.645, 10.377], ["Ni", 2.692, 8.533, 10.497], ["Ni", 2.692, 4.9, 14.132], ["Ni", 0.0, 6.767, 16.003], ["Ni", 0.0, 10.4, 12.368], ["Si", 4.045, 8.655, 16.124], ["Si", 1.338, 8.655, 16.124], ["Si", 4.046, 10.521, 14.256], ["Si", 1.337, 10.521, 14.256], ["Ni", 2.692, 4.772, 10.37], ["Si", 1.346, 4.891, 16.009], ["Si", 4.037, 4.891, 16.009], ["Si", 4.038, 10.409, 10.491], ["Si", 1.345, 10.409, 10.491], ["Ni", 0.0, 10.528, 16.13], ["Ni", 0.0, 2.916, 12.242], ["Ni", 0.0, 6.645, 8.512], ["Si", 1.361, 2.987, 14.113], ["Si", 4.022, 2.987, 14.113], ["Si", 1.361, 8.515, 8.585], ["Si", 4.022, 8.515, 8.585], ["Si", 4.053, 6.785, 17.916], ["Si", 1.33, 6.785, 17.916], ["Si", 1.33, 12.313, 12.387], ["Si", 4.053, 12.313, 12.387], ["Ni", 2.692, 8.655, 17.988], ["Ni", 2.692, 12.384, 14.258], ["Si", 1.318, 2.883, 10.338], ["Si", 4.065, 2.883, 10.338], ["Si", 4.066, 4.74, 8.48], ["Si", 1.318, 4.74, 8.48], ["Ni", 0.0, 10.33, 8.619], ["Ni", 0.0, 3.02, 15.928], ["Ni", 2.692, 4.97, 17.882], ["Ni", 2.692, 12.28, 10.573], ["Si", 4.009, 10.56, 18.02], ["Si", 1.374, 10.56, 18.02], ["Si", 1.374, 12.417, 16.163], ["Si", 4.009, 12.417, 16.163], ["Ni", 0.0, 2.822, 8.419], ["Si", 4.054, 0.992, 12.373], ["Si", 1.329, 0.992, 12.373], ["Si", 1.329, 6.778, 6.589], ["Si", 4.054, 6.778, 6.589], ["Ni", 2.692, 8.616, 6.764], ["Ni", 2.692, 1.168, 14.21], ["Si", 4.039, 3.089, 17.812], ["Si", 1.344, 3.089, 17.812], ["Si", 1.347, 12.211, 8.689], ["Si", 4.036, 12.211, 8.689], ["Ni", 0.0, 6.684, 19.736], ["Ni", 0.0, 14.132, 12.291], ["Si", 1.362, 8.522, 19.911], ["Si", 4.021, 8.522, 19.911], ["Si", 4.021, 14.308, 14.128], ["Si", 1.362, 14.308, 14.128], ["Ni", 2.692, 12.478, 18.081], ["Ni", 2.691, 4.959, 6.73], ["Ni", 2.692, 1.132, 10.555], ["Si", 1.324, 1.086, 16.05], ["Si", 4.059, 1.086, 16.05], ["Si", 4.059, 10.456, 6.684], ["Si", 1.324, 10.456, 6.684], ["Si", 1.367, 4.844, 19.816], ["Si", 4.016, 4.844, 19.816], ["Si", 4.015, 14.214, 10.45], ["Si", 1.368, 14.214, 10.45], ["Ni", 0.0, 10.341, 19.77], ["Ni", 0.0, 14.168, 15.946], ["Si", 1.382, 0.834, 8.613], ["Si", 4.001, 0.834, 8.613], ["Si", 4.0, 3.016, 6.431], ["Si", 1.383, 3.016, 6.431], ["Ni", 2.692, 12.24, 6.934], ["Ni", 2.692, 1.34, 17.83], ["Ni", 0.0, 13.96, 8.67], ["Ni", 0.0, 3.059, 19.566], ["Si", 1.309, 12.284, 20.07], ["Si", 4.075, 12.284, 20.07], ["Si", 4.073, 14.466, 17.887], ["Si", 1.31, 14.466, 17.887], ["Ni", 0.0, 6.882, 4.754], ["Ni", 0.0, -0.841, 12.475], ["Si", 3.929, -0.875, 14.337], ["Si", 1.454, -0.875, 14.337], ["Si", 1.455, 8.742, 4.721], ["Si", 3.928, 8.742, 4.721], ["Si", 4.146, 6.558, 21.779], ["Si", 1.237, 6.558, 21.779], ["Si", 1.238, 16.174, 12.163], ["Si", 4.146, 16.175, 12.163], ["Ni", 2.692, 16.141, 14.026], ["Ni", 2.692, 8.418, 21.746], ["Si", 3.887, -0.912, 10.63], ["Si", 1.496, -0.912, 10.63], ["Si", 1.497, 5.038, 4.686], ["Si", 3.886, 5.038, 4.686], ["Ni", 0.0, 10.665, 4.863], ["Ni", 0.0, -0.736, 16.264], ["Ni", 2.692, 16.036, 10.236], ["Ni", 2.692, 4.635, 21.637], ["Ni", 2.691, 1.253, 6.852], ["Si", 4.189, 10.262, 21.815], ["Si", 1.194, 10.262, 21.815], ["Si", 1.195, 16.212, 15.871], ["Si", 4.188, 16.212, 15.871], ["Si", 1.356, 1.109, 19.792], ["Si", 4.027, 1.109, 19.792], ["Si", 4.048, 14.191, 6.708], ["Si", 1.335, 14.191, 6.708], ["Ni", 0.0, 3.408, 4.729], ["Ni", 0.0, -0.871, 8.998], ["Ni", 0.0, 14.047, 19.649], ["Si", 3.907, -0.664, 18.07], ["Si", 1.476, -0.664, 18.07], ["Si", 1.476, 12.469, 4.931], ["Si", 3.907, 12.469, 4.931], ["Si", 4.167, 2.831, 21.57], ["Si", 1.216, 2.831, 21.57], ["Si", 1.216, 15.964, 8.43], ["Si", 4.168, 15.964, 8.43], ["Ni", 2.692, 16.171, 17.502], ["Ni", 2.692, 11.892, 21.772]]}, "run_times": ["r²SCAN relaxation of a bulk crystal, in VASP, 2 runs (3 atoms): 15 to 37 s each on 16 vCPUs (Intel Xeon).", "r²SCAN bands of a bulk crystal, in VASP (3 atoms): 272 s on 32 vCPUs (AMD EPYC).", "PBEsol relaxation of a bulk crystal, in VASP, 2 runs (3 atoms): 10 to 131 s each on 16 vCPUs (AMD EPYC, Intel Xeon).", "PBEsol bands of a bulk crystal, in VASP (3 atoms): 109 s on 32 vCPUs (AMD EPYC).", "RPBE relaxation of a bulk crystal, in VASP, 2 runs (3 atoms): 12 to 18 s each on 16 vCPUs (AMD EPYC).", "RPBE bands of a bulk crystal, in VASP (3 atoms): 127 s on 32 vCPUs (AMD EPYC).", "PBEsol relaxation of a wire, in VASP, which ended unfinished, 3 runs (132 atoms): 12,803 to 40,315 s each on 32 vCPUs (AMD EPYC).", "PBEsol relaxation of a wire, in VASP, 2 runs (132 atoms): 4,356 to 5,126 s each on 32 vCPUs (AMD EPYC).", "relaxation in VASP, with no result as it passed its time limit: 43,204 s on 32 vCPUs (Intel Xeon).", "r²SCAN relaxation of a wire, in VASP, which ended unfinished, 2 runs (132 atoms): 8,306 to 11,145 s each on 32 vCPUs (AMD EPYC).", "r²SCAN relaxation of a wire, in VASP (132 atoms): 4,632 s on 32 vCPUs (AMD EPYC).", "r²SCAN single point of a wire, in VASP, 2 runs (132 atoms): 9,429 to 17,165 s each on 32 vCPUs (AMD EPYC, Intel Xeon).", "r²SCAN bands of a wire, in VASP (132 atoms): 50,276 s on 32 vCPUs (Intel Xeon).", "r²SCAN single point of a bulk crystal, in VASP (3 atoms): 172 s on 16 vCPUs (Intel Xeon).", "PBEsol bands of a wire, in VASP (132 atoms): 36,618 s on 32 vCPUs (Intel Xeon).", "PBEsol single point of a bulk crystal, in VASP (3 atoms): 46 s on 16 vCPUs (AMD EPYC).", "RPBE bands of a wire, in VASP (132 atoms): 38,609 s on 32 vCPUs (Intel Xeon).", "RPBE single point of a bulk crystal, in VASP (3 atoms): 22 s on 16 vCPUs (Intel Xeon)."]}